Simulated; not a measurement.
{"formula": "AuGaSi", "space_group": "C2/m", "property": "orbital make-up of the electronic states", "method": {"name": "r²SCAN, with Löwdin's projections of the states", "program": "our DFT code", "known_error": "In our tests on 61 crystals, our DFT code and VASP agreed within 0.05 eV on a centre and 1 point on a share nine times in ten, but another choice of orbitals often changes a share by 10 to 60% of itself, and typically moves a centre by 0.1 eV, or by 0.3 for an early metal's d and 0.7 for a metal's p."}, "notes": ["Our DFT code projects the states on free atoms' orbitals, made orthogonal by Löwdin's method, and our own script averages over energy, so counts and shares are approximate.", "A shell's centre is the mean energy of the middle 80% of its filled states, over all its element's atoms, and its marks are the means around their 10% and 90% points. Its count includes its share of the bonds, so a formally empty shell has one too.", "Energies are from the Fermi level, and states are counted down to −12 eV, or −17 for Ga 4s, Ga 4p and Si 3p. A shell may have gaps between its marks, so its centre is a mean and needn't be a level. Weight in a distant band can pull a mark far out, and the centre too.", "Densities of states are of both spins, and are converged to about 5%, except beside narrow peaks and in dips. Those at the Fermi level are averaged over about 0.1 eV, so beside a steep edge they take in its tail.", "The rest of the states lies in shells that aren't named, such as most elements' outer s, or in no orbital, as between the atoms. Most metals' empty p shells aren't projected on, so their neighbours' counts and shares take in part of that weight.", "These states are calculated without spin–orbit coupling, which would split Au 5d."], "values": {"filled_shells": {"Au 5d": {"electrons_per_atom": 9.5, "centre_eV": -5.7, "lower_mark_eV": -7.3, "upper_mark_eV": -4.0}, "Ga 4s": {"electrons_per_atom": 1.3, "centre_eV": -6.09, "lower_mark_eV": -9.9, "upper_mark_eV": -1.3}, "Ga 4p": {"electrons_per_atom": 2.1, "centre_eV": -4.21, "lower_mark_eV": -9.2, "upper_mark_eV": -0.6}, "Si 3p": {"electrons_per_atom": 2.8, "centre_eV": -4.23, "lower_mark_eV": -8.9, "upper_mark_eV": -1.1}}, "states_at_the_fermi_level_per_eV_per_atom": 0.29, "mean_states_per_eV_per_atom_in_ranges_from_the_fermi_level": {"−1.5 to 0 eV": 0.31, "−0.3 to 0 eV": 0.31, "0 to 0.3 eV": 0.25, "0 to 1.5 eV": 0.26}, "shares_at_the_fermi_level_percent": {"Ga 4p": 36, "Si 3p": 22, "Ga 4s": 14, "Au 5d": 12, "the rest": 16}, "states_at_the_fermi_level_per_eV_per_atom_of_its_element": {"Au 5d": 0.11, "Ga 4s": 0.12, "Ga 4p": 0.31, "Si 3p": 0.19}}, "structure": {"cell": {"a": 8.576, "b": 3.728, "c": 6.902, "beta": 98.38}, "sites": [["Au", "4i", 0.0414, 0, 0.2945], ["Ga", "4i", 0.3448, 0, 0.3988], ["Si", "4i", 0.1667, 0, 0.9935]], "relaxed_in": "r²SCAN", "starting_structure": "a calculated one from the Alexandria database"}, "ground_state": {"method": "r²SCAN", "program": "our DFT code", "energy_above_hull_meV_per_atom": 125, "magnetic_order": "none"}, "notes_on_the_results": {"notes": ["Within 1.5 eV of the Fermi level the density of states, per eV and atom and averaged over about 0.1 eV, is highest (0.38) at the lower end of that range. Within 1.5 eV of the Fermi level it is lowest (0.18) at +0.50 eV."]}, "run_times": {"this_property": ["Our DFT code, r²SCAN single point with density of states (6 atoms, 500 k-points, 3,610-point k-mesh for the density of states): 24 s on 16 vCPUs (AMD EPYC)."]}}